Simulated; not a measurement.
{"formula": "TlSbS2", "space_group": "P-1", "property": "the electronic and static permittivities, Born charges and optical vibrations at Γ", "method": {"name": "the dielectric response, starting from the crystal as relaxed in r²SCAN+rVV10", "program": "our DFT code", "run_in": "r²SCAN+rVV10", "as_run": ["Our DFT code calculated the response to a field by perturbation theory in r²SCAN, and the vibrations at Γ from displacements in r²SCAN+rVV10, for the relaxed crystal."], "by_quantity": ["birefringence: r²SCAN, of the electrons alone, at long wavelengths; in size", "electronic permittivity: r²SCAN", "refractive index: r²SCAN, of the electrons alone, at long wavelengths"], "in_general": "Perturbation theory gives the electronic permittivity and, except in most magnets, the Born charges. Where it can't take the ground state's functional, another stands in. Harmonic vibrations give the ions' part. Against measurements, r²SCAN's electronic permittivity was typically 5% off (HSE06's 2%), at worst 31% high or 66% low, and the top frequency 3%. Across 120 crystals, r²SCAN's static permittivity was typically 4% off below 20, and 21% above. Our DFT code gives the electrons' response and force constants. A repeat uses VASP. Our own scripts take slopes where runs give only forces or Berry phases, impose symmetry and sum rules, find the modes, and apply Gonze and Lee's formulas."}, "notes": ["Our DFT code calculated the response to a field by perturbation theory in r²SCAN, and the vibrations at Γ from displacements in r²SCAN+rVV10, for the relaxed crystal."], "structure": {"cell": {"a": 6.148, "b": 6.319, "c": 11.78, "alpha": 101.37, "beta": 97.6, "gamma": 104.03}, "sites": [["Tl", "2i", 0.0606, 0.3087, 0.1613], ["Tl", "2i", 0.3987, 0.7169, 0.5841], ["Sb", "2i", 0.095, 0.2168, 0.6556], ["Sb", "2i", 0.468, 0.7854, 0.0939], ["S", "2i", 0.0877, 0.1824, 0.4058], ["S", "2i", 0.1271, 0.2134, 0.8803], ["S", "2i", 0.4863, 0.8125, 0.8613], ["S", "2i", 0.499, 0.7795, 0.3251]], "relaxed_in": "r²SCAN+rVV10", "starting_structure": "a measured one from the Crystallography Open Database"}, "values": {"electronic_permittivity": "9.17 (in r²SCAN)", "static_permittivity": 46.3, "refractive_index": "3.029 (in r²SCAN)", "birefringence": "0.581 (in r²SCAN)", "lowest_optical_vibration_at_Γ_in_cm⁻¹": 29, "highest_vibration_at_Γ_without_the_longitudinal_shift_in_cm⁻¹": 336, "highest_vibration_at_Γ_with_the_longitudinal_shift_in_cm⁻¹": 350}, "notes_on_the_results": {"notes": ["Electronic permittivity ε∞, with the ions held: principal values of 7.77, 8.40 and 11.35, with a mean of 9.17. Well below the gap and above the vibrations, the mean gives a refractive index of 3.029, and the birefringence is 0.581.", "Born charges in e, as means over directions, with their range over an element's sites: Tl +2.23 to +2.25, Sb +3.32 to +3.52, S −2.98 to −2.72.", "Static permittivity, with the ions free and the cell held: principal values of 14.2, 18.5 and 106, with a mean of 46.3. Of the 37.1 that the ions add to the mean, 9.38 comes from the vibration at 107 cm⁻¹ (kinetic energy 67% S and 31% Sb), 7.73 from that at 29 cm⁻¹ (57% Tl, 32% Sb and 12% S) and 5.96 from that at 54 cm⁻¹ (46% Tl, 30% Sb and 24% S). The polar vibrations' mean frequency, weighted by what each adds and taken over inverse squares, is 47 cm⁻¹.", "Optical vibrations at Γ, without the longitudinal shift, run from 29 to 336 cm⁻¹, and number 45. The lowest one's kinetic energy is 57% Tl, 32% Sb and 12% S, and the highest one's 81% S and 18% Sb. With the field that a long polar wave brings, the highest frequency in any direction is 350 cm⁻¹."]}, "run_times": {"this_calculation": ["Our DFT code, r²SCAN+rVV10 finite-difference Γ-point phonons with their ground state (16 atoms, 40 k-points): 3.5 min on 16 vCPUs (AMD EPYC).", "Our DFT code, r²SCAN DFPT permittivity and Born charges with their ground state (16 atoms, 40 k-points, further k-points of its own for the field's response): 91 s on 16 vCPUs (AMD EPYC).", "Together these used 81 vCPU-minutes."]}}